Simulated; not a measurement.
{"title": "Selective deposition: MoO₂Br₂ [dibromodioxomolybdenum] on a layer of the inhibitor SiMe₂(NMe₂)₂ [bis(dimethylamino)dimethylsilane] on bare TiN(100)", "layer": {"each_molecule_binds_by": "SiMe₂(NMe₂)₂ → SiC₄H₁₂N* + C₂H₆N*", "molecules_in_the_full_cell": 2, "molecules_per_nm2": 1.1, "note": "The layer is taken as given here, whether or not it would form and last at a process's temperature."}, "notation": "A star marks what is bound to the surface, and an inhibitor's group is written as its formula in square brackets.", "series": [{"series": "Selective deposition: MoO₂Br₂ [dibromodioxomolybdenum] on a layer of SiMe₂(NMe₂)₂ [bis(dimethylamino)dimethylsilane] on each surface", "what_changes": "the surface"}, {"series": "Selective deposition: each precursor on a layer of SiMe₂(NMe₂)₂ [bis(dimethylamino)dimethylsilane] on bare TiN(100)", "what_changes": "the precursor"}, {"series": "Selective deposition: MoO₂Br₂ [dibromodioxomolybdenum] on a layer of each inhibitor on bare TiN(100)", "what_changes": "the inhibitor"}], "method": {"slab": "The slab was cut from the bulk crystal, with 4 atomic layers. The lowest 2 are held at the bulk's places. Its pattern was then repeated in a wider cell. Learned potentials proposed the layer's packing. For this record DFT relaxed all but the 80 held atoms of the slab's 214 (Ti₈₀Si₂C₁₂H₃₆N₈₄), in a periodic cell of 13.36 by 13.36 Å at 90° (1.78 nm²) that is 25 Å high. Those atoms and that height are the full layer's.", "dft": "Plane-wave PAW DFT, with a cutoff of 540 eV (around which the plane waves fade out), a 2×2 mesh of k-points shifted from Γ by 0.5 and 0.5 of a step, Gaussian smearing of 0.2 eV and a dipole correction. Each gas is one molecule in a box, at the same cutoff. Structures were converged on r²SCAN+rVV10's own forces, to 0.05 eV/Å, or at worst 0.1, unless a doubt says otherwise, by our optimiser, in which a learned potential only chooses the next point. Each energy is then a single point with a search for lower electronic states, magnetic ones included. The values in optB88-vdW and rev-vdW-DF2 are such single points on r²SCAN+rVV10's structures, and not those methods' own minima or saddles.", "search": "The structures were proposed by the potential PET-MAD (PET-MAD-S 1.6, learned from r²SCAN without spin), with D3(BJ) added. For binding, the whole precursor was dropped on the layer from up to 28 starts, and the lowest were briefly annealed with the layer. A reaction's own start counts as bound too, unless the potential's way in to it has a hump that would hinder it. A lower start behind such a hump is noted, or listed as a reaction if it binds by over 1.8 eV. Each search's energies count from the lowest, in DFT, of a few forms of the layer alone, among them any lower one that it had itself made. These reactions were searched, unless a note says otherwise: the sort that is fastest on the clean face and up to two others, at the roomiest places that the layer leaves, and the likeliest of a few sorts of attack on the inhibitor. For each, the precursor was lowered into the layer from up to 28 starts, held with its bonds half made, and annealed. The lowest structures were climbed to saddles, or scanned along those bonds. Where the top was low, the precursor was also drawn back out by stages, to look for a higher point on its way in. DFT then converged the best path's top and its products, but didn't follow the path between them. A saddle has a negative curvature in DFT along the reacting bonds, and may have soft unstable motions besides. Where none was reached, the top is a structure that springs held, without the springs' energy, which can lie above or below the true saddle. Where the way in has a top too, the values are for the one whose free energy at 500 K is estimated to be higher, and each rate takes whichever is higher by its own method and temperature. A second learned potential also annealed some of the best structures, and its structure is used where DFT found that clearly lower. A lower pose or path, or another reaction altogether, may exist.", "states": "All of these are r²SCAN+rVV10's, unless a key names another method. An atom's number is its place in the cell, and a bonded neighbour is any atom within about 1.3 times the sum of the covalent radii, which at a saddle can be a mere contact. Energies count from the surface before the step, with any arriving gas far away. The dipole is the whole cell's, and is positive where its positive end is on top. The room above a site is the mean distance to the inhibitors' nearest heavy atom from points 1.5, 3 and 4.5 Å above it, each counted up to 6 Å. Positions are those of the precursor and the atoms that hold it, with the vacuum along +z.", "rates": "Rates are by transition-state theory, from each named method's energies on r²SCAN+rVV10's structures, with a value for each temperature. The spread is the range of the methods' logarithms. rev-vdW-DF2 and optB88-vdW are close kin, so their agreement shows little. Gases are ideal, with their translation, rigid rotation, symmetry number and spin. Vibrations from the clean face are r²SCAN+rVV10's harmonic ones for the same sort of state without the inhibitor, so they leave out any entropy that crowding takes. Estimated vibrations come from a rule of ours, which turns a gas's rigid motions into soft vibrations and is fitted to calculated ones, so their prefactors are only typical ones. On 919 calculated states, most of them outside that fit, it misses the free energy's thermal part by 12% on average (about 13-fold in a rate at 280 °C), and by far more with bulky ligands, so it's shifted to match a like calculated state where there is one. Every site is taken to cover 0.2 nm², to match the calculated one, to ignore its neighbours and to trap each molecule that strikes it while it's empty. Desorption follows from that by detailed balance. “At once” marks a constant over kT/h, about 10¹³ s⁻¹, where this theory fails and no spread is given. A reaction's rate is how fast an unreacted site is converted for good, if that were its only reaction. A product can fall back until its by-product leaves, or until a further step uses it up, which is assumed to take a second. Only the time that a site spends unreacted is counted, so a rate can exceed that step's. The rate includes the wait for a molecule, so it can't exceed the collisions, and methods that all reach that limit may still differ on the barrier. Tunnelling, other conformers and a weakly bound molecule's free gliding are left out, so the spread isn't the whole error. These are single steps on an ideal face, and not rates of growth."}, "known_errors": ["This method's transition states missed our check against measurements: r²SCAN+rVV10 put 18 of 19, mostly of small molecules on silicon and metals, lower against the gas than experiments do, and was off by 0.38 eV on average (76% of their mean size, or 3.7 decades in a rate at 250 °C), and rev-vdW-DF2 by 0.30 eV (59%). A second check judged r²SCAN+rVV10's mean errors by pass marks that we fixed beforehand. Its measurements are mostly of small molecules, and its desorptions mostly of weakly bound ones, near 200 K. The 55 free-energy barriers to desorption from metals were 22% off, mostly too high, which passes, but is no better than guessing one value for all (rev-vdW-DF2 was 30% off, mostly too low, and misses). Without Au and Ag r²SCAN+rVV10's error is 32%, which would miss. The 31 on bare oxides and graphite were 18% off, which passes (rev-vdW-DF2 was 29% off, and misses). The 20 prefactors of desorption were 1.5 decades off, mostly too high, which only just passes, but is no better than guessing one value for all. The 16 free-energy barriers to a first reaction on metals were 26% off, mostly too low, which misses (rev-vdW-DF2 was 26% off, mostly too low, and misses). The 14 free-energy barriers to a layer's decomposition on metals were 51% off, mostly too high, which misses, and is no better than guessing one value for all (rev-vdW-DF2 was 50% off, and misses). The worst was four times too high, in a perfect layer that left its fragments no free site, and 3 more layers gave no value. The 10 chances that a precursor reacts at a collision were 4.2 decades off, too high in 8, which misses, and is no better than guessing one value for all (rev-vdW-DF2 was 4.0 decades off, too high in 8, and misses). About half of those references are our estimates from the dose that saturates a face, whereas the calculation is for its best site. The 12 chances that H₂ or CH₄ reacts at a collision with a metal were 1.6 decades off, too high in 12, which passes (rev-vdW-DF2 was 1.0 decades off, too high in 10, and passes). The 43 full layers' densities were 27% off, which misses. On metals the outcome was right for 42 of 43 molecules that react on heating, and 18 of 27 that leave whole, which misses. Another 5 of its slowest cases hadn't ended. No rate was checked for a precursor of Mo, Ru or Hf, on a native oxide, or for any precursor on a layer.", "The layer is one packing in a small periodic cell, on an ideal slab, and a missing molecule repeats in every cell. A real layer has a range of gaps, and boundaries and dirt, and can spread aside to make room. A co-reactant can also change it, as by hydrolysing a silane's remaining ligands. So these numbers don't say whether a real film grows. No barrier in a layer has been checked against a measurement.", "Forty cases on layers were searched again, from another seed and with twice the effort. In r²SCAN+rVV10, 76 bound states moved by 0.06 eV on average (5% of the binding), and three were lower by 0.2 to 0.9 eV. 126 reactions' tops moved by 0.15 eV (13% of their mean distance from the gas's level): 12 were lower by 0.2 to 1.3 eV, and 14 higher by 0.2 to 1.0. So the fastest rate at 250 °C moved over a hundredfold on 17 of 75 faces. Both searches share their potentials and their rules for sites, and can miss the same path.", "Outside the rates, energies are electronic ones, extrapolated to no smearing, with no zero-point, thermal or entropy terms and no spin–orbit coupling. They hold for this slab and coverage, and the slab's size wasn't varied for this case.", "These are calculated steps on ideal slabs, and no forecast of whether or where a film grows, even where the methods agree. A rule that we built on such steps called 22 of 50 published cases of selective deposition rightly (44%), where always saying “no selectivity” gets 25."], "on_the_full_layer": {"the_layer_alone": {"room_above_the_roomiest_site_Å": 3.4, "work_function_eV": 2.37, "dipole_e_Å": 0.15}, "binding": {"value": {"quantity": "adsorption energy of the whole precursor, which is negative where it binds", "eV": {"r²SCAN+rVV10": -4.1, "optB88-vdW": -3.66, "rev-vdW-DF2": -3.38}, "agreement": "The slab's 3 methods with dispersion agree on the sign, and span 0.72 eV, or 18% of r²SCAN+rVV10's value."}, "held_by": "bonding of its O to the face's Ti, bonding of its Mo to the face's N and bonding of its Br to the face's Ti", "shortest_distances_Å": {"its Mo to the face's N": 2.19, "its O to the face's Ti": 1.87}, "height_of_its_Mo_above_the_undisturbed_layer's_highest_heavy_atom_Å": -0.9, "bader_charge_of_the_bound_molecule_e": -1.57}, "reactions": [{"sort": "scission of its Mo–Br bond", "equation": "MoO₂Br₂ → MoO₂Br* + Br*"}], "not_searched": ["No further reaction was searched, since in the learned potential the precursor reacts freely with the face itself."], "note_on_the_rates": "The bound precursor hardly leaves at these temperatures, so its metal is taken up however slowly it then reacts.", "rates": {"celsius": [250, 400, 550], "gas_pressure_Pa": 10, "log10_collisions_with_a_site_per_second": [4.1, 4.1, 4.0], "the_whole_molecule": {"vibrations": "estimated", "entropy_of_adsorption_J_per_mol_K_at_400_C_and_1_bar": -215, "desorption": {"log10_prefactor_per_second_at_400_C": 19.1, "arrhenius_activation_energy_eV_at_400_C": {"r²SCAN+rVV10": 4.02, "rev-vdW-DF2": 3.31, "optB88-vdW": 3.58}, "log10_rate_constant_per_second": {"r²SCAN+rVV10": [-19.7, -11.1, -5.6], "rev-vdW-DF2": [-12.8, -5.7, -1.2], "optB88-vdW": [-15.4, -7.7, -2.9], "spread": [6.9, 5.4, 4.4]}}, "log10_share_of_sites_taken_if_it_did_not_react": {"r²SCAN+rVV10": [0.0, 0.0, 0.0], "rev-vdW-DF2": [0.0, 0.0, 0.0], "optB88-vdW": [0.0, 0.0, 0.0], "spread": [0.0, 0.0, 0.0]}}, "reactions": [{"equation": "MoO₂Br₂ → MoO₂Br* + Br*"}]}}, "on_the_layer_with_one_molecule_missing": {"doubts": ["Some of these results are doubtful; see the notes after them."], "the_layer_alone": {"room_above_the_roomiest_site_Å": 6.0, "work_function_eV": 2.56, "dipole_e_Å": -0.02}, "binding": {"doubts": ["Some of these results are doubtful; see the notes after them."], "value": {"quantity": "adsorption energy of the whole precursor, which is negative where it binds", "eV": {"r²SCAN+rVV10": -5.11, "optB88-vdW": -4.59, "rev-vdW-DF2": -4.35}, "agreement": "The slab's 3 methods with dispersion agree on the sign, and span 0.76 eV, or 15% of r²SCAN+rVV10's value."}, "held_by": "bonding of its O to the face's Ti, bonding of its Mo to the face's N and bonding of its Br to the face's Ti", "shortest_distances_Å": {"its Mo to the face's N": 2.05, "its O to the face's Ti": 1.9}, "height_of_its_Mo_above_the_undisturbed_layer's_highest_heavy_atom_Å": -1.0, "bader_charge_of_the_bound_molecule_e": -1.66, "notes": ["optB88-vdW's values are less sure, since the program warned of the bound precursor and the layer alone (density in vacuum).", "rev-vdW-DF2's values are less sure, since the program warned of the bound precursor and the layer alone (density in vacuum)."], "notes_on_the_results": {"doubts": ["The program warned of the electronic state or energy of the bound precursor (density in vacuum)."]}}, "reactions": [{"sort": "scission of its Mo–Br bond", "equation": "MoO₂Br₂ → MoO₂Br* + Br*", "outcome": "DFT converged a saddle, which in the learned potential leads from the whole precursor to the products. On the way in between the inhibitors, the potential found no hump that lay above both its own top of the reaction and a level 1.1 eV under the gas.", "doubts": ["Some of these results are doubtful; see the notes after them."], "values": [{"quantity": "energy of the saddle, from the layer and the gas apart", "eV": {"r²SCAN+rVV10": -4.39, "optB88-vdW": -3.93, "rev-vdW-DF2": -3.66}, "agreement": "The slab's 3 methods with dispersion agree on the sign, and span 0.73 eV, or 17% of r²SCAN+rVV10's value."}, {"quantity": "barrier, from the bound precursor to the saddle", "eV": {"r²SCAN+rVV10": 0.73, "optB88-vdW": 0.66, "rev-vdW-DF2": 0.69}, "agreement": "The slab's 3 methods with dispersion span 0.07 eV, or 10% of r²SCAN+rVV10's value."}, {"quantity": "that top less the same reaction's on the clean face, each from its own reactants apart, in its own cell and at its own best site, which needn't be the same one", "eV": {"r²SCAN+rVV10": -0.19, "optB88-vdW": -0.22, "rev-vdW-DF2": -0.18}, "agreement": "The slab's 3 methods with dispersion agree on the sign, and span 0.04 eV, or 21% of r²SCAN+rVV10's value."}, {"quantity": "reaction energy with all the products on the surface, from the layer and the gas apart", "eV": {"r²SCAN+rVV10": -4.54, "optB88-vdW": -4.07, "rev-vdW-DF2": -3.79}, "agreement": "The slab's 3 methods with dispersion agree on the sign, and span 0.75 eV, or 17% of r²SCAN+rVV10's value."}], "notes": ["optB88-vdW's values are less sure, since the program warned of the reaction's top, the products on the surface and the layer alone (density in vacuum).", "rev-vdW-DF2's values are less sure, since the program warned of the reaction's top, the products on the surface and the layer alone (density in vacuum)."], "states": [{"state": "the reaction's top", "energy_eV": -4.39, "lengths_Å": {"Mo188–Br192": 4.0, "Mo188–N146": 2.06, "Br192–Ti123": 2.78}, "height_of_its_Mo_above_the_undisturbed_layer's_highest_heavy_atom_Å": -1.0, "bonded_neighbours_Å": {"Ti123": "N103 2.09, N156 2.10, N155 2.11, N159 2.14, N158 2.15, Br192 2.78", "N146": "Ti94 2.05, Ti140 2.13, Ti134 2.14, Ti128 2.17, Ti133 2.24, Mo188 2.06", "Mo188": "O189 1.81, O190 1.86, N146 2.06, Br191 2.57", "Br192": "Ti123 2.78, Ti128 2.99"}, "bader_charges_e": {"Ti123": 1.89, "N146": -1.75, "Mo188": 1.67, "Br192": -0.7}, "work_function_eV": 3.45, "dipole_e_Å": -0.93}, {"state": "the products on the surface", "energy_eV": -4.54, "lengths_Å": {"Mo188–Br192": 5.19, "Mo188–N146": 2.08, "Br192–Ti123": 2.54}, "height_of_its_Mo_above_the_undisturbed_layer's_highest_heavy_atom_Å": -1.0, "bonded_neighbours_Å": {"Ti123": "N156 2.10, N155 2.11, N158 2.14, N159 2.15, N103 2.17, Br192 2.54", "N146": "Mo188 2.08, Ti94 2.08, Ti140 2.13, Ti134 2.14, Ti128 2.14, Ti133 2.25", "Mo188": "O189 1.80, O190 1.87, N146 2.08, Br191 2.55", "Br192": "Ti123 2.54"}, "bader_charges_e": {"Ti123": 1.93, "N146": -1.75, "Mo188": 1.64, "Br192": -0.69}, "work_function_eV": 3.51, "dipole_e_Å": -0.98}], "positions_Å": {"the reaction's top": "Ti94 12.67 4.68 10.34; N103 12.02 9.35 10.26; Ti123 12.03 9.36 12.36; Ti128 13.38 6.82 12.30; Ti133 12.02 2.63 12.50; Ti134 14.73 4.03 12.38; Ti140 10.66 5.34 12.51; N146 12.71 4.75 12.39; N155 10.02 10.00 12.39; N156 12.69 11.35 12.38; N158 11.32 7.34 12.25; N159 14.08 8.72 12.27; Mo188 12.31 4.27 14.36; O189 11.83 2.53 14.49; O190 10.73 5.25 14.42; Br191 14.76 4.28 15.14; Br192 12.62 8.22 14.83"}, "notes_on_the_results": {"doubts": ["The program warned of the electronic state or energy of the reaction's top (density in vacuum).", "The program warned of the electronic state or energy of the products on the surface (density in vacuum)."]}}], "not_searched": ["No further reaction was searched, since in the learned potential the precursor reacts freely with the face itself."], "note_on_the_rates": "The bound precursor hardly leaves at these temperatures, so its metal is taken up however slowly it then reacts.", "rates": {"celsius": [250, 400, 550], "gas_pressure_Pa": 10, "log10_collisions_with_a_site_per_second": [4.1, 4.1, 4.0], "the_whole_molecule": {"vibrations": "estimated", "entropy_of_adsorption_J_per_mol_K_at_400_C_and_1_bar": -215, "desorption": {"log10_prefactor_per_second_at_400_C": 19.1, "arrhenius_activation_energy_eV_at_400_C": {"r²SCAN+rVV10": 5.04, "rev-vdW-DF2": 4.28, "optB88-vdW": 4.51}, "log10_rate_constant_per_second": {"r²SCAN+rVV10": [-29.5, -18.6, -11.8], "rev-vdW-DF2": [-22.1, -12.9, -7.1], "optB88-vdW": [-24.4, -14.7, -8.6], "spread": [7.4, 5.7, 4.7]}}, "log10_share_of_sites_taken_if_it_did_not_react": {"r²SCAN+rVV10": [0.0, 0.0, 0.0], "rev-vdW-DF2": [0.0, 0.0, 0.0], "optB88-vdW": [0.0, 0.0, 0.0], "spread": [0.0, 0.0, 0.0]}}, "reactions": [{"equation": "MoO₂Br₂ → MoO₂Br* + Br*", "note": "By r²SCAN+rVV10 at 250 °C its product mostly falls back, so its rate rests on the assumed further step, and would be higher if that is quicker.", "vibrations": "from the clean face and estimated", "over_its_transition_state_from_the_bound_molecule": {"log10_prefactor_per_second_at_400_C": 13.2, "arrhenius_activation_energy_eV_at_400_C": {"r²SCAN+rVV10": 0.78, "rev-vdW-DF2": 0.74, "optB88-vdW": 0.72}, "log10_rate_constant_per_second": {"r²SCAN+rVV10": [5.7, 7.3, 8.4], "rev-vdW-DF2": [6.1, 7.6, 8.7], "optB88-vdW": [6.3, 7.8, 8.8], "spread": [0.6, 0.5, 0.4]}}, "log10_reverse_rate_constant_per_second": {"r²SCAN+rVV10": [10.6, 10.9, 11.1], "rev-vdW-DF2": [10.8, 11.1, 11.3], "optB88-vdW": [10.7, 11.0, 11.2], "spread": [0.2, 0.2, 0.2]}, "log10_rate_of_first_reaching_its_product_per_site_per_second": {"r²SCAN+rVV10": [4.1, 4.1, 4.0], "rev-vdW-DF2": [4.1, 4.1, 4.0], "optB88-vdW": [4.1, 4.1, 4.0], "spread": [0.0, 0.0, 0.0]}, "log10_rate_per_site_per_second": {"r²SCAN+rVV10": [-4.9, -3.6, -2.7], "rev-vdW-DF2": [-4.7, -3.4, -2.6], "optB88-vdW": [-4.4, -3.2, -2.4], "spread": [0.5, 0.4, 0.3]}}]}, "notes_on_the_results": {"doubts": ["The program warned of the electronic state or energy of the layer alone (density in vacuum)."]}}, "run_times": ["annealing of the layer with the learned potential PET-MAD and D3(BJ), 2 runs (187 to 214 atoms): 506 to 671 s each on 16 vCPUs (AMD EPYC).", "search for the precursor's poses on the layer with the learned potential PET-MAD and D3(BJ), 2 runs (192 to 219 atoms): 840 to 1,685 s each on 16 vCPUs (AMD EPYC).", "search for the precursor's reaction in the layer with the learned potential PET-MAD and D3(BJ), 2 runs (192 to 219 atoms): 2,884 to 5,592 s each on 16 vCPUs (AMD EPYC).", "r²SCAN+rVV10 relaxation of a molecule in the DFT code, with the learned potential PET-MAD choosing the steps (5 atoms): 19 s on 8 vCPUs (AMD EPYC).", "r²SCAN+rVV10 single point of a molecule in the DFT code, with a search for lower electronic states (5 atoms): 58 s on 8 vCPUs (Intel Xeon).", "r²SCAN+rVV10 relaxation, with the learned potential PET-MAD choosing the steps, 7 runs (187 to 219 atoms): 135 to 1,071 s each on 16 vCPUs (AMD EPYC, Intel Xeon).", "anneals by molecular dynamics, and relaxations with a learned potential, and not DFT, 4 runs (192 to 219 atoms): 176 to 220 s each on one shared H100.", "r²SCAN+rVV10 single point, with a search for lower electronic states, 8 runs (187 to 219 atoms): 1,082 to 4,645 s each on 16 vCPUs (AMD EPYC, Intel Xeon).", "r²SCAN+rVV10 search for a saddle in the DFT code, with the learned potential PET-MAD choosing the steps, 2 runs (192 to 219 atoms): 701 to 2,465 s each on 16 vCPUs (Intel Xeon).", "rev-vdW-DF2 single point, with a search for lower electronic states, 8 runs (187 to 219 atoms): 422 to 1,951 s each on 16 vCPUs (AMD EPYC, Intel Xeon).", "optB88-vdW single point, with a search for lower electronic states, 8 runs (187 to 219 atoms): 641 to 1,827 s each on 16 vCPUs (AMD EPYC, Intel Xeon).", "rev-vdW-DF2 single point of a molecule in the DFT code, with a search for lower electronic states (5 atoms): 26 s on 8 vCPUs (AMD EPYC).", "optB88-vdW single point of a molecule in the DFT code, with a search for lower electronic states (5 atoms): 45 s on 8 vCPUs (Intel Xeon)."]}